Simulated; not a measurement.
{"formula": "Li2YBiTe4", "space_group": "P2/m", "property": "Bader charges", "method": {"name": "r²SCAN+rVV10, with Bader's analysis of the density", "program": "our DFT code", "known_error": "In our tests on over 100 crystals, our DFT code's and VASP's mean charges of an element differed by 0.01 e in the median, and by about 0.3 e at most, in perchlorates, where our DFT code's match a calculation with all the electrons."}, "notes": ["Sites are numbered by element in the order of the structure's list, and are given only where an element's atoms differ by 0.05 e or more.", "A Bader charge is not an oxidation state: in a salt it's usually smaller, and in an alloy it also counts how the atoms share the space.", "Our own script averages the atoms' charges, and gives any maximum of the density on a bond between two like atoms of a non-metal or metalloid to those atoms.", "The values leave out spin–orbit coupling.", "The remaining notes are on the crystal's structure and ground state.", "Without spin–orbit coupling, the gap in r²SCAN+rVV10 of a compound of Pb, Bi or Po can be far wider than the real one, as it is in PbTe and Bi₂Te₃.", "With spin–orbit coupling a gap in r²SCAN+rVV10 is usually too narrow, so it needn't be nearer the real one than the gap without."], "values": {"mean_charges_e": {"Li": 0.9, "Y": 1.87, "Bi": 0.89, "Te": -1.14}, "charges_of_unlike_sites_e": {"Te1": -1.22, "Te2": -1.06}, "mean_basin_volumes_Å3": {"Li": 4.3, "Y": 16.5, "Bi": 25.5, "Te": 45.2}}, "structure": {"cell": {"a": 7.476, "b": 4.348, "c": 7.565, "beta": 109.72}, "sites": [["Li", "1a", 0, 0, 0], ["Li", "1f", 0, 0.5, 0.5], ["Y", "1e", 0.5, 0.5, 0], ["Bi", "1g", 0.5, 0, 0.5], ["Te", "2m", 0.2439, 0, 0.7505], ["Te", "2n", 0.2393, 0.5, 0.2428]], "relaxed_in": "r²SCAN+rVV10", "starting_structure": "a calculated one from the Alexandria database"}, "ground_state": {"method": "r²SCAN+rVV10", "program": "our DFT code", "energy_above_hull_meV_per_atom": 10, "magnetic_order": "none"}, "run_times": {"this_property": ["Our DFT code, r²SCAN+rVV10 single point with Bader charges (8 atoms, 168 k-points): 39 s on 4 vCPUs (Intel Xeon)."]}}